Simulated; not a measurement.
{"formula": "C16H20ClNO2", "space_group": "P-1", "property": "relaxed structure and formation energy", "method": {"name": "r²SCAN+rVV10", "program": "dft", "known_error": "On molecular and organic crystals with hydrogen in our tests, none with a Hubbard U, it put 14 formation energies 0.1 eV per atom below their measured enthalpies, and made volumes 5% too small, on average. Its competing phases and elements may have used any of our builds. Put on one zero, their energies agreed within 0.13 meV per atom in nine of ten, but about one magnetic run in fifty ended in another state."}, "notes": ["The hull is built from a list of measured and predicted phases of these elements, in the same method. Most of those were relaxed by a learned potential and then loosely by DFT, which in a few left the potential's cell as it was.", "The formation energy leaves out zero-point energy, which matters with so much hydrogen, and in our tests those of compounds rich in N–H bonds lay 0.06 to 0.19 eV per atom below their measured enthalpies.", "The cohesive energy is relative to free atoms, and not to free molecules.", "An organic compound can lie far above the hull and still keep, since its bonds change only over high barriers.", "The groups are judged by their atoms' distances, and leave out bonds to metals.", "A label such as C1 counts that element's sites, in the structure's order.", "The formation energy is relative to graphite, H₂ molecules, O₂ molecules, N₂ molecules and Cl₂ molecules.", "Our list of phases has no other structure of this formula, so none was compared.", "In a crystal of molecules, the gap in r²SCAN+rVV10 was typically 35 to 45% narrower than by G₀W₀ in our tests."], "values": {"formation_energy_eV_per_atom": -0.191, "energy_above_hull_meV_per_atom": 171, "cohesive_energy_eV_per_atom": 4.74, "band_gap_eV": 3.7, "gap_is_direct": false, "least_direct_gap_eV": 3.72, "density_g_per_cm3": 1.43, "volume_Å3_per_atom": 8.52, "magnetic_order": "none", "covalent_groups_of_non_metals_per_formula_unit": {"C16H20NO2": 1}, "dimensions_of_bonding": 0, "is_polar": false, "nearest_neighbours_Å": {"H–N": 1.06, "C–H": 1.08, "C–C": 1.37, "C–O": 1.37, "H–Cl": 1.92}, "neighbours": {"C1, C3, C7, C13 and C15": "2 H at 1.09 to 1.10 Å (106 to 110° apart) and 2 C at 1.52 to 1.55 Å (C–C–C 104 to 113°)", "C2 and C5": "3 C at 1.40 to 1.53 Å", "C4": "4 C (3 at 1.53 and 1 at 1.55 Å)", "C6 and C11": "1 H at 1.08 to 1.09 Å and 2 C at 1.37 to 1.41 Å (C–C–C 117 to 118°)", "C8 and C9": "2 H at 1.09 Å (106 to 109° apart), 1 N at 1.48 to 1.51 Å and 1 C at 1.50 to 1.53 Å (N–C–C 106 to 111°)", "C10 and C14": "1 O at 1.37 Å and 2 C at 1.37 to 1.39 Å", "C12": "1 H at 1.09 Å, 1 N at 1.50 Å and 2 C at 1.52 and 1.53 Å", "C16": "2 H at 1.09 and 1.10 Å (112° apart) and 2 O at 1.43 and 1.44 Å (O–C–O 107°)", "H1, H2, H3, H4, H5, H6, H7, H8, H9, H10, H11, H12, H13, H14, H15, H16, H17, H18 and H20": "1 C at 1.08 to 1.10 Å", "H19": "1 N at 1.06 Å, facing 1 Cl at 1.92 Å (N–H···Cl 170°)", "O1 and O2": "2 C at 1.37 to 1.44 Å (106° apart)", "N": "1 H at 1.06 Å and 3 C (1 at 1.48, 1 at 1.50 and 1 at 1.51 Å)", "Cl": "1 H at 1.92 Å"}, "lowest_mixture_of_other_formulas": [{"formula": "CH4", "space_group": "I-43m", "share_of_atoms": 0.375, "formation_energy_eV_per_atom": -0.258, "structure_is_from": "the Materials Project"}, {"formula": "C", "share_of_atoms": 0.325}, {"formula": "H2O", "space_group": "R-3", "share_of_atoms": 0.15, "formation_energy_eV_per_atom": -1.067, "structure_is_from": "the Materials Project"}, {"formula": "NH4Cl", "space_group": "P-43m", "share_of_atoms": 0.15, "formation_energy_eV_per_atom": -0.706, "structure_is_from": "the Materials Project"}], "energy_above_that_mixture_meV_per_atom": 171}, "structure": {"cell": {"a": 6.819, "b": 9.802, "c": 11.187, "alpha": 111.43, "beta": 99.32, "gamma": 93.09}, "sites": [["C", "2i", 0.017, 0.2297, 0.386], ["C", "2i", 0.0202, 0.5117, 0.7977], ["C", "2i", 0.0305, 0.8601, 0.8659], ["C", "2i", 0.0459, 0.7347, 0.736], ["C", "2i", 0.0702, 0.406, 0.2702], ["C", "2i", 0.0792, 0.62, 0.2067], ["C", "2i", 0.1244, 0.8932, 0.6079], ["C", "2i", 0.1822, 0.8325, 0.9692], ["C", "2i", 0.2256, 0.5636, 0.8826], ["C", "2i", 0.2737, 0.6596, 0.2735], ["C", "2i", 0.2708, 0.4491, 0.3371], ["C", "2i", 0.2701, 0.7188, 0.7597], ["C", "2i", 0.3422, 0.8631, 0.6278], ["C", "2i", 0.3692, 0.5729, 0.333], ["C", "2i", 0.4037, 0.8469, 0.7587], ["C", "2i", 0.4088, 0.2375, 0.6444], ["H", "2i", 0.002, 0.6852, 0.1581], ["H", "2i", 0.0234, 0.3304, 0.4731], ["H", "2i", 0.07, 0.9687, 0.8642], ["H", "2i", 0.0809, 0.9014, 0.5123], ["H", "2i", 0.1193, 0.1471, 0.1129], ["H", "2i", 0.11, 0.9999, 0.6826], ["H", "2i", 0.1108, 0.7927, 0.0325], ["H", "2i", 0.1692, 0.199, 0.3892], ["H", "2i", 0.2258, 0.5671, 0.9814], ["H", "2i", 0.2902, 0.9289, 0.029], ["H", "2i", 0.3034, 0.6136, 0.6921], ["H", "2i", 0.3373, 0.4921, 0.8449], ["H", "2i", 0.3449, 0.3884, 0.3912], ["H", "2i", 0.3084, 0.2576, 0.7145], ["H", "2i", 0.3592, 0.7609, 0.5488], ["H", "2i", 0.351, 0.1404, 0.5553], ["H", "2i", 0.389, 0.9501, 0.8376], ["H", "2i", 0.4424, 0.9516, 0.624], ["H", "2i", 0.4505, 0.7368, 0.9422], ["H", "2i", 0.4401, 0.1739, 0.2252], ["O", "2i", 0.3993, 0.7834, 0.2955], ["O", "2i", 0.4373, 0.3641, 0.6097], ["N", "2i", 0.2981, 0.7139, 0.8935], ["Cl", "2i", 0.2917, 0.2318, 0.9464]], "relaxed_in": "r²SCAN+rVV10", "before_relaxation": {"source": "a measured one from the Crystallography Open Database", "space_group": "P-1", "cell": {"a": 7.029, "b": 9.937, "c": 11.388, "alpha": 111.31, "beta": 101.28, "gamma": 92.62}, "sites": [["C", "2i", 0.0186, 0.2356, 0.3845], ["C", "2i", 0.0251, 0.512, 0.8007], ["C", "2i", 0.0328, 0.8547, 0.8649], ["C", "2i", 0.0462, 0.731, 0.738], ["C", "2i", 0.0657, 0.408, 0.2682], ["C", "2i", 0.071, 0.6165, 0.202], ["C", "2i", 0.1176, 0.8867, 0.6108], ["C", "2i", 0.1829, 0.8285, 0.9693], ["C", "2i", 0.2289, 0.5642, 0.886], ["C", "2i", 0.2613, 0.6564, 0.2692], ["C", "2i", 0.2633, 0.4528, 0.3364], ["C", "2i", 0.2659, 0.717, 0.764], ["C", "2i", 0.3307, 0.8587, 0.6333], ["C", "2i", 0.356, 0.5733, 0.331], ["C", "2i", 0.3951, 0.8425, 0.7627], ["C", "2i", 0.4282, 0.24, 0.647], ["H", "2i", 0.006, 0.675, 0.157], ["H", "2i", 0.02, 0.324, 0.464], ["H", "2i", 0.071, 0.95, 0.8647], ["H", "2i", 0.075, 0.894, 0.525], ["H", "2i", 0.097, 0.155, 0.1178], ["H", "2i", 0.107, 0.982, 0.677], ["H", "2i", 0.123, 0.792, 0.02], ["H", "2i", 0.157, 0.209, 0.393], ["H", "2i", 0.229, 0.568, 0.972], ["H", "2i", 0.277, 0.919, 0.021], ["H", "2i", 0.296, 0.621, 0.7042], ["H", "2i", 0.324, 0.501, 0.85], ["H", "2i", 0.333, 0.396, 0.3806], ["H", "2i", 0.337, 0.258, 0.706], ["H", "2i", 0.345, 0.762, 0.56], ["H", "2i", 0.379, 0.151, 0.566], ["H", "2i", 0.389, 0.936, 0.834], ["H", "2i", 0.419, 0.937, 0.635], ["H", "2i", 0.427, 0.734, 0.941], ["H", "2i", 0.474, 0.177, 0.225], ["O", "2i", 0.3856, 0.7773, 0.2877], ["O", "2i", 0.4519, 0.3639, 0.612], ["N", "2i", 0.297, 0.7129, 0.897], ["Cl", "2i", 0.2917, 0.2274, 0.9475]]}}, "measured": ["Measured at 200 K: a = 7.029 Å, b = 9.937 Å, c = 11.388 Å, α = 111.31°, β = 101.28° and γ = 92.62° (Lan et al., The Journal of organic chemistry, 2018; COD 4035605). The relaxed volume is 5.4% smaller. In the measured cell, the relaxed fractional coordinates put every atom but H within 0.14 Å of its measured place, and every H within 0.29 Å. A measured place of H is often rough, above all where it was found with X-rays, which hardly see H and put it too near the atom that it is bonded to."], "notes_on_the_results": {"notes": ["DFT reaches this structure both by itself and after a learned potential has taken the relaxation's first steps. No distortion of lower symmetry was looked for, except any that an order of spins or orbitals brings, so the crystal may be unstable against one.", "Its volume ends 5% smaller than in the measured structure from which it began. The calculation leaves out thermal and zero-point expansion.", "The strongest bonds, judged by their lengths, form separate C₁₆H₂₀O₂N groups and single Cl atoms, and the shortest contact between those is H–Cl at 1.92 Å. Between atoms other than H it is N–Cl at 2.97 Å.", "No moments survive from a start with parallel spins.", "The band gap is indirect, from the zone-boundary point k = (0, 0.5, 0) to the zone-boundary point k = (0, 0.5, −0.5). The least direct gap lies at a point near k = (0, 0.42, −0.56). Here k is in the reciprocal axes of the conventional cell."]}, "run_times": {"relaxation_and_ground_state": ["The learned potential PET-MAD, first guess at the structure, which DFT may not use (80 atoms): 55 s on 4 vCPUs (AMD EPYC).", "r²SCAN+rVV10 single point, 2 runs (80 atoms, spin-polarised): 26 s (16 k-points) and 27 s (12 k-points) on 16 vCPUs (Intel Xeon).", "r²SCAN+rVV10 relaxation, 4 runs (80 atoms): from 18 s (16 k-points, 2 steps) to 45 s (12 k-points, 14 steps) on 16 vCPUs (Intel Xeon), summing to 2.1 min.", "r²SCAN+rVV10 single point with band energies, 2 runs (80 atoms, 16 k-points): 25 s (bands at 44 k-points) and 65 s (bands at 81 k-points) on 16 vCPUs (Intel Xeon).", "Together these used 76 vCPU-minutes."]}}